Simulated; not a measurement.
{"formula": "TlPb2LaSe4", "space_group": "P2/m", "property": "relaxed structure and formation energy", "method": {"name": "r²SCAN+rVV10", "program": "dft"}, "notes": ["A learned potential took the relaxation's first steps, and DFT finished it. No distortion of lower symmetry was looked for, except any that an order of spins or orbitals brings, so the crystal may be unstable against one.", "The values with spin–orbit coupling rest on a further run, with no atom moved. All the others leave it out. In our tests on four compounds of Pb, formation energies lay 0.12 eV per atom below measured enthalpies on average without the coupling, and 0.03 below with it.", "The hull is built from a list of measured and predicted phases of these elements, in the same method. Most of those were relaxed by a learned potential and then loosely by DFT, which in a few left the potential's cell as it was.", "Without spin–orbit coupling, which lowers free atoms of Tl, Pb, Bi and Po, the cohesive energy is too high.", "A label such as Pb1 counts that element's sites, in the structure's order.", "Our list of phases has no other structure of this formula, so none was compared.", "Its two gaps alone don't show whether spin–orbit coupling has inverted the bands.", "Without spin–orbit coupling, the gap in r²SCAN+rVV10 of a compound of Pb, Bi or Po can be far wider than the real one, as it is in PbTe and Bi₂Te₃.", "With spin–orbit coupling a gap in r²SCAN+rVV10 is usually too narrow, unless the bands are inverted, so it needn't be nearer the real one than the gap without."], "values": {"formation_energy_eV_per_atom": -1.111, "energy_above_hull_meV_per_atom": 46, "cohesive_energy_eV_per_atom": 4.06, "band_gap_eV": 0.97, "gap_is_direct": false, "least_direct_gap_eV": 1.0, "density_g_per_cm3": 7.47, "volume_Å3_per_atom": 29.82, "magnetic_order": "none", "formation_energy_with_spin_orbit_eV_per_atom": -1.039, "band_gap_with_spin_orbit_eV": 0.46, "least_direct_gap_with_spin_orbit_eV": 0.56, "dimensions_of_bonding": 3, "is_polar": false, "nearest_neighbours_Å": {"La–Se": 3.0, "Pb–Se": 3.02, "Tl–Se": 3.14}, "neighbours": {"Tl": "6 Se (2 at 3.14 and 4 at 3.18 Å) [TlSe₆ octahedron]", "Pb1": "6 Se (4 at 3.16 and 2 at 3.17 Å) [PbSe₆ octahedron]", "Pb2": "6 Se (2 at 3.02 and 4 at 3.04 Å) [PbSe₆ octahedron]", "La": "6 Se (2 at 3.00 and 4 at 3.06 Å) [LaSe₆ octahedron]", "Se1": "3 Pb (1 at 3.02 and 2 at 3.16 Å), 2 La at 3.06 Å and 1 Tl at 3.14 Å", "Se2": "1 La at 3.00 Å, 3 Pb (2 at 3.04 and 1 at 3.17 Å) and 2 Tl at 3.18 Å"}, "lowest_mixture_of_other_formulas": [{"formula": "PbSe", "space_group": "Fm-3m", "share_of_atoms": 0.5, "formation_energy_eV_per_atom": -0.669, "structure_is_from": "the Materials Project"}, {"formula": "TlLaSe2", "space_group": "R-3m", "share_of_atoms": 0.5, "formation_energy_eV_per_atom": -1.645, "structure_is_by_analogy": true}], "energy_above_that_mixture_meV_per_atom": 46}, "structure": {"cell": {"a": 7.535, "b": 4.383, "c": 7.629, "beta": 108.77}, "sites": [["Tl", "1a", 0, 0, 0], ["Pb", "1e", 0.5, 0.5, 0], ["Pb", "1g", 0.5, 0, 0.5], ["La", "1f", 0, 0.5, 0.5], ["Se", "2m", 0.2463, 0, 0.7371], ["Se", "2n", 0.2545, 0.5, 0.2677]], "relaxed_in": "r²SCAN+rVV10", "before_relaxation": {"source": "a calculated one from the Alexandria database", "space_group": "P2/m", "cell": {"a": 7.599, "b": 4.427, "c": 7.709, "beta": 108.72}, "sites": [["Tl", "1a", 0, 0, 0], ["Pb", "1e", 0.5, 0.5, 0], ["Pb", "1g", 0.5, 0, 0.5], ["La", "1f", 0, 0.5, 0.5], ["Se", "2m", 0.2447, 0, 0.7353], ["Se", "2n", 0.2536, 0.5, 0.2692]]}}, "notes_on_the_results": {"notes": ["Through its 6 Se, Tl shares edges with 2 Tl, 6 Pb and 4 La, and corners with 6 Pb. Through its 6 Se, Pb1 shares edges with 4 Tl, 6 Pb and 2 La, and corners with 6 La. Through its 6 Se, Pb2 shares edges with 2 Tl, 6 Pb and 4 La, and corners with 6 Tl. Through its 6 Se, La shares edges with 4 Tl, 6 Pb and 2 La, and corners with 6 Pb.", "The formation energy is relative to hcp Tl, fcc Pb, double hcp La and trigonal Se.", "No moments survive from a start with parallel spins.", "The band gap is indirect, from Γ to the zone-boundary point k = (0.5, 0, 0). The least direct gap lies at Γ. Here k is in the reciprocal axes of the conventional cell."], "on_the_method": {"known_error": "On compounds with a large volume per atom in our tests, it missed measured formation enthalpies by 0.06 eV per atom and volumes by 1.7% on average. Its competing phases and elements may have used any of our builds. Put on one zero, their energies agreed within 0.13 meV per atom in nine of ten, but about one magnetic run in fifty ended in another state."}}, "run_times": {"relaxation_and_ground_state": ["The learned potential PET-MAD, first guess at the structure, which DFT may not use (8 atoms): 15 s on 4 vCPUs (Intel Xeon).", "r²SCAN+rVV10 single point, 3 runs (8 atoms): from 12 s (54 k-points) to 33 s (192 k-points) on 4 vCPUs (Intel Xeon), summing to 63 s.", "r²SCAN+rVV10 relaxation (8 atoms, 36 k-points, 6 steps): 24 s on 4 vCPUs (Intel Xeon).", "r²SCAN+rVV10 relaxation, 2 runs (8 atoms): 7 s (80 k-points, 5 steps) and 19 s (150 k-points, 4 steps) on 16 vCPUs.", "r²SCAN+rVV10 single point with band energies (8 atoms, 96 k-points, bands at 135 k-points): 15 s on 16 vCPUs (Intel Xeon).", "r²SCAN+rVV10 single point with band energies (8 atoms, 96 k-points, bands at 15 k-points): 26 s on 4 vCPUs (Intel Xeon).", "r²SCAN+rVV10+SOC single point with band energies, 2 runs (8 atoms, 54 k-points): 8 s (with a search for the band edges over many further k-points) and 20 s (bands at 9 k-points) on 16 vCPUs.", "Together these used 27 vCPU-minutes."]}}